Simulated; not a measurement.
{"formula": "Ba4LaIr3O12", "space_group": "C2/m", "property": "relaxed structure and formation energy", "method": {"name": "r²SCAN", "program": "Our DFT code, and our DFT code for spin–orbit coupling, in r²SCAN's locally collinear form", "known_error": "On oxides and halides in our tests, it missed measured formation enthalpies by 0.07 eV per atom and volumes by 1% on average. Its competing phases and elements may have used any of our builds. Put on one zero, their energies agreed within 0.13 meV per atom in nine of ten, but about one magnetic run in fifty ended in another state."}, "notes": ["A learned potential took the relaxation's first steps, and DFT finished it. No distortion of lower symmetry was looked for, except any that an order of spins or orbitals brings, so the crystal may be unstable against one.", "The values with spin–orbit coupling rest on a further run, with no atom moved and the spins started along c. All the others leave it out. In our tests on six compounds, our DFT code and VASP differed by 0.01 eV per atom on average in the coupling's effect on the formation energy.", "The hull is built from a list of measured and predicted phases of these elements, in the same method. Most of those were relaxed by a learned potential and then loosely by DFT, which in a few left the potential's cell as it was.", "In our tests the cohesive energies of 22 transition metals missed by 0.4 eV per atom on average, and a compound carries its elements' errors in proportion.", "A label such as Ba1 counts that element's sites, in the structure's order.", "The formation energy is relative to bcc Ba, double hcp La, fcc Ir and O₂ molecules.", "Our list of phases has no other structure of this formula, so none was compared.", "The magnetic orders were compared without spin–orbit coupling, which is strong on Ir, and can change which is lowest.", "r²SCAN can choose the wrong magnetic order, or give one to a crystal that really has none."], "caution": "Some of these results are doubtful; see the notes after them.", "values": {"formation_energy_eV_per_atom": -2.188, "energy_above_hull_meV_per_atom": 0, "cohesive_energy_eV_per_atom": 5.57, "band_gap_eV": 0.14, "gap_is_direct": false, "least_direct_gap_eV": 0.17, "density_g_per_cm3": 7.89, "volume_Å3_per_atom": 15.33, "magnetic_order": "antiferromagnetic", "kind_of_order_is_decided_in_this_method": true, "net_moment_μB_per_formula_unit": 0.0, "formation_energy_with_spin_orbit_eV_per_atom": -2.205, "band_gap_with_spin_orbit_eV": 0.2, "dimensions_of_bonding": 3, "is_polar": false, "nearest_neighbours_Å": {"Ir–O": 1.92, "La–O": 2.32, "Ba–O": 2.72}, "neighbours": {"Ba1": "11 O at 2.72 to 3.10 Å [1 more O at 3.62 Å]", "Ba2": "12 O (10 at 2.75 to 3.13 and 2 at 3.54 Å) and 3 Ir (1 at 3.50 and 2 at 3.58 Å) [distorted BaO₁₂ cuboctahedron]", "La": "6 O (4 at 2.32 and 2 at 2.37 Å) [LaO₆ octahedron, angles 86 to 94°]", "Ir1": "6 O (2 at 2.02 and 4 at 2.04 Å) and 2 Ir at 2.53 Å [IrO₆ octahedron, angles 85 to 95°]", "Ir2": "6 O at 1.92 to 2.07 Å and 1 Ir at 2.53 Å [IrO₆ octahedron, angles 84 to 95°]", "O1": "1 Ir at 1.92 Å, 1 La at 2.37 Å and 3 Ba (1 at 3.01 and 2 at 3.05 Å)", "O2 and O4": "2 Ir at 2.02 to 2.07 Å (76 to 78° apart) and 4 Ba at 2.72 to 3.10 Å", "O3": "1 Ir at 1.95 Å, 1 La at 2.32 Å and 4 Ba (3 at 2.81 to 3.13 and 1 at 3.54 Å)"}, "shortest_distances_of_other_pairs_Å": {"Ba–La": 3.77, "Ba–Ba": 3.94}, "lowest_mixture_of_other_formulas": [{"formula": "Ba3LaIr2O9", "space_group": "C2/c", "share_of_atoms": 0.75, "formation_energy_eV_per_atom": -2.305, "structure_is_from": "the Materials Project"}, {"formula": "BaIrO3", "space_group": "Pnma", "share_of_atoms": 0.25, "formation_energy_eV_per_atom": -1.826, "structure_is_from": "our own calculations"}], "energy_above_that_mixture_meV_per_atom": -3}, "structure": {"cell": {"a": 10.251, "b": 5.995, "c": 10.751, "beta": 111.83}, "sites": [["Ba", "4i", 0.1281, 0, 0.3905], ["Ba", "4i", 0.2732, 0, 0.8428], ["La", "2a", 0, 0, 0], ["Ir", "2d", 0, 0.5, 0.5], ["Ir", "4i", 0.4324, 0, 0.2482], ["O", "4i", 0.2473, 0, 0.1127], ["O", "4i", 0.374, 0, 0.6061], ["O", "8j", 0.0111, 0.2641, 0.8465], ["O", "8j", 0.1129, 0.2637, 0.6328]], "relaxed_in": "r²SCAN", "before_relaxation": {"source": "a guess, made by putting other elements into another crystal's structure, and relaxing or resizing it with learned potentials", "space_group": "C2/m", "cell": {"a": 10.343, "b": 5.951, "c": 10.665, "beta": 111.82}, "sites": [["Ba", "4i", 0.1295, 0, 0.3925], ["Ba", "4i", 0.2767, 0, 0.8488], ["La", "2a", 0, 0, 0], ["Ir", "2d", 0, 0.5, 0.5], ["Ir", "4i", 0.4288, 0, 0.2498], ["O", "4i", 0.2407, 0, 0.1166], ["O", "4i", 0.3732, 0, 0.6063], ["O", "8j", 0.0179, 0.2678, 0.8487], ["O", "8j", 0.1185, 0.2647, 0.6311]]}}, "notes_on_the_results": {"notes": ["Through its 11 O, Ba1 shares faces with 7 Ba and 5 Ir, edges with 1 La and 1 Ir, and corners with 8 Ba and 3 Ir. Through its 12 O, Ba2 shares faces with 7 Ba, 3 La and 4 Ir, and corners with 8 Ba and 3 Ir. Through its 6 O, La shares faces with 6 Ba, edges with 2 Ba, and corners with 6 Ir. Through its 6 O, Ir1 shares faces with 6 Ba and 2 Ir, and corners with 6 Ba. Through its 6 O, Ir2 shares faces with 6 Ba and 1 Ir, an edge with 1 Ba, and corners with 3 Ba and 3 La.", "The BaIrO₃ in the mixture lies 11 meV per atom below a measured form, which is in space group C2/m (COD 4124001).", "The relaxed crystal is itself among the listed phases, one built by analogy with a form of Ba₄NdIr₃O₁₂.", "The band gap is indirect, from a point near k = (0.03, 0.45, 0.41) to a point near k = (0, 0.22, 0). The least direct gap lies at a point near k = (0, 0.4, 0.5). Here k is in the reciprocal axes of the conventional cell.", "Spin–orbit coupling changes the gap by at most a third, and on average narrows the direct gaps by under a third of the least one, so the bands are taken not to be inverted by it.", "Without a U, the gap in r²SCAN of a compound with moments on an open d shell can be several times too narrow.", "The two runs' gaps are 0.20 eV with the coupling and 0.16 eV without it. The gap with the coupling is given as it stands, so its difference from the ground state's own gap includes the change of PAW data. The spins' common axis was held where it started, and another may be lower in energy.", "With spin–orbit coupling, Ir's spin density can point many ways within each atom, and r²SCAN has no unique form for that. The run with it takes the locally collinear form, which follows the spin's direction at each point. The gap and Ir's spin can depend strongly on that choice, and on the code. The projected form, which is our DFT code's default and takes only the spin along one axis, tends to give narrower gaps, and the multicollinear form wider ones. None is known to be the most accurate. We haven't tested this form's energies or densities of states against another code."]}, "run_times": {"relaxation_and_ground_state": ["The learned potential PET-MAD, first guess at the structure, which DFT may not use (20 atoms): 16 s on 4 vCPUs (Intel Xeon).", "Our DFT code, r²SCAN single point (20 atoms, 32 k-points, spin-polarised): 49 s on 4 vCPUs (AMD EPYC).", "Our DFT code, r²SCAN single point, 16 runs: from 7 s (20 atoms, 96 k-points, light settings) to 2.1 min (40 atoms, 200 k-points, spin-polarised) on 16 vCPUs (AMD EPYC), summing to 9.7 min.", "Our DFT code, r²SCAN relaxation, 3 runs (spin-polarised): from 35 s (20 atoms, 64 k-points, 6 steps) to 1.7 min (20 atoms, 147 k-points, 11 steps) on 16 vCPUs (AMD EPYC), summing to 3.8 min.", "Our DFT code, r²SCAN single point with band energies, 3 runs (20 atoms, 400 k-points, spin-polarised): from 82 s (bands at 15 k-points) to 1.7 min (bands at 131 k-points) on 16 vCPUs (AMD EPYC), summing to 4.5 min.", "Our DFT code, r²SCAN single point with band energies (20 atoms, 50 k-points, bands at 13 k-points, spin-polarised): 28 s on 16 vCPUs (Intel Xeon).", "Our DFT code, r²SCAN+SOC single point with band energies (20 atoms, 50 k-points, bands at 13 k-points, with a search for the band edges over many further k-points): 2.1 min on 16 vCPUs (Intel Xeon).", "Together these used 5.6 vCPU-hours."]}}